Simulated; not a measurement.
{"formula": "RuRh4Pt4", "space_group": "I4/mmm", "property": "electric field gradients and quadrupole couplings", "method": {"name": "r²SCAN", "program": "dft", "known_error": "These runs use the DFT code's usual PAW data, as the ground state did."}, "notes": ["The gradients are for atoms at rest. Vzz is the tensor's principal value of largest size. A coupling is the size of eQVzz/h, for the isotope's tabulated quadrupole moment Q (Stone, IAEA, INDC(NDS)-0833, 2021).", "Spin–orbit coupling is left out, which can move the gradients at and beside Pt. In our tests it moved some heavy elements' by next to nothing, and Bi's in Bi₂Se₃ by over half.", "We haven't compared a gradient at Pt with measurement, so the known error doesn't cover it.", "The gradients are those of the magnetic state, whose order, uneven filling of the orbitals or slight distortion can give a site a gradient or an asymmetry that the structure's symmetry forbids. Where it makes a site's atoms differ, the largest is given. An NQR line leaves out the hyperfine field of that order, which would split it.", "The remaining notes are on the crystal's structure and ground state.", "The magnetic orders were compared without spin–orbit coupling, which is strong on Ru, and can change which is lowest.", "r²SCAN can give a metal moments that are too large, or that the real one lacks, and can choose the wrong order."], "caution": "Some of these results are doubtful; see the notes after them.", "values": {"sites": {"Ru": {"Vzz_1e21_V_per_m2": 0.8, "asymmetry": 0.0, "isotope": "101Ru", "quadrupole_coupling_size_MHz": 8.85, "highest_NQR_line_MHz": 2.65}, "Rh": {"Vzz_1e21_V_per_m2": -0.48, "asymmetry": 0.17}, "Pt": {"Vzz_1e21_V_per_m2": 0.37, "asymmetry": 0.68, "Vzz_axis": "at right angles to c (along its bonds to Pt and Ru)"}}}, "structure": {"cell": {"a": 8.211, "c": 3.85}, "sites": [["Ru", "2a", 0, 0, 0], ["Rh", "8h", 0.3385, 0.3385, 0], ["Pt", "8i", 0.3273, 0, 0]], "relaxed_in": "r²SCAN", "starting_structure": "a calculated one from the Alexandria database"}, "ground_state": {"method": "r²SCAN", "program": "dft", "energy_above_hull_meV_per_atom": 8, "magnetic_order": "ferromagnetic", "kind_of_order_is_decided_in_this_method": false}, "notes_on_the_results": {"notes": ["At Pt, a coarser mesh of k-points changes the gradient by 23%.", "By Löwdin's projections in the DFT code, Pt's d orbitals hold 8.87 electrons, and dxy + dx²−y² − (dxz + dyz)/2 − dz² is +0.01, with z along the axis of Vzz. These counts move charge from anions to cations, so they compare only between sites with like neighbours, and to about 0.03 electron. A positive imbalance makes Vzz more positive, but uneven p orbitals, which aren't counted, often outweigh it.", "The gradient at Pt is what is left of large parts that cancel.", "At Ru and Rh, a coarser mesh of k-points may change the gradient by up to a quarter, or by 0.04 × 10²¹ V/m² where it is small.", "The remaining notes are on the crystal's structure and ground state.", "The magnetic order is undecided, since the lowest states are too close to rank with confidence."]}, "run_times": {"this_property": ["r²SCAN single point with electric field gradients (9 atoms, 3,000 k-points, spin-polarised): 87 s on 16 vCPUs (Intel Xeon).", "r²SCAN single point with electric field gradients on a coarser k-mesh as a check (9 atoms, 1,536 k-points, spin-polarised): 2.3 min on 4 vCPUs (Intel Xeon).", "r²SCAN single point (9 atoms, 1,536 k-points, spin-polarised): 46 s on 16 vCPUs (AMD EPYC).", "Together these used 45 vCPU-minutes."]}}